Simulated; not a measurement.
{"formula": "SrMgCr(PO4)2", "space_group": "P-1", "property": "magnetic ground state among collinear orders", "method": {"name": "r²SCAN+U (U = 1 eV on Cr)", "program": "dft", "known_error": "On oxides and halides with a U in our tests, it told rightly whether a magnet has a net moment or is an antiferromagnet in 158 of 184, missed measured ordered moments by 0.3 μB on average, and gave an order to 10 of 11 that really have none. Its competing phases and elements may have used one too. Put on one zero, their energies agreed within 0.13 meV per atom in nine of ten, but about one magnetic run in fifty ended in another state."}, "notes": ["The moments are spins alone, and a site's is that within a sphere whose radius is about 0.4 of its atom's shortest bond.", "In our tests on oxides, the gap in r²SCAN with a U missed measured ones by 0.5 eV on average, and was about as often too wide as too narrow."], "caution": "Some of these results are doubtful; see the notes after them.", "structure": {"cell": {"a": 5.649, "b": 6.592, "c": 9.251, "alpha": 109.32, "beta": 102.17, "gamma": 98.69}, "sites": [["Sr", "2i", 0.2341, 0.2033, 0.4415], ["Mg", "2i", 0.5052, 0.4187, 0.1485], ["Cr", "2i", 0.1392, 0.8537, 0.0441], ["P", "2i", 0.1165, 0.5781, 0.2614], ["P", "2i", 0.3402, 0.0246, 0.7951], ["O", "2i", 0.121, 0.9311, 0.8486], ["O", "2i", 0.1303, 0.411, 0.0997], ["O", "2i", 0.1352, 0.4777, 0.7043], ["O", "2i", 0.1593, 0.8086, 0.2539], ["O", "2i", 0.2488, 0.9895, 0.6208], ["O", "2i", 0.3407, 0.5581, 0.3797], ["O", "2i", 0.4544, 0.1069, 0.1773], ["O", "2i", 0.4554, 0.2731, 0.904]], "relaxed_in": "r²SCAN+U (U = 1 eV on Cr)", "starting_structure": "a calculated one from the Materials Project"}, "values": {"magnetic_order": "antiferromagnetic", "kind_of_order_is_decided_in_this_method": true, "net_moment_μB_per_formula_unit": 0.0, "site_moments_μB": {"Cr": [3.04, -3.04]}, "list_of_orders": [{"order": "the ground state's order (spins opposed in all of the Cr–Cr pairs at 3.01 Å, all at 4.37 Å, all at 4.56 Å and all at 7.95 Å)", "energy_meV_per_magnetic_atom": -38}, {"order": "spins opposed in all of the Cr–Cr pairs at 3.01 Å, all at 4.37 Å, all at 4.56 Å and none at 7.95 Å", "energy_meV_per_magnetic_atom": -38}, {"order": "spins opposed in all of the Cr–Cr pairs at 3.01 Å, none at 4.37 Å, all at 4.56 Å and all at 7.95 Å", "energy_meV_per_magnetic_atom": -37}, {"order": "spins opposed in all of the Cr–Cr pairs at 3.01 Å, none at 4.37 Å, all at 4.56 Å and none at 7.95 Å", "energy_meV_per_magnetic_atom": -37}, {"order": "parallel spins", "energy_meV_per_magnetic_atom": 0}]}, "ground_state": {"method": "r²SCAN+U", "program": "dft", "energy_above_hull_meV_per_atom": 30}, "notes_on_the_results": {"notes": ["By their coarse meshes of k-points, the list's energies can be several meV off.", "Spins are opposed in all of the Cr–Cr pairs at 2.88 Å. The spins form alternating (0 1 −1) layers, 2.3 to 3.8 Å apart.", "This is the lowest state found from 16 collinear starts. The list's distances and energies, per Cr, are from rougher runs with fewer k-points, on the structure relaxed from parallel spins. With the two compared states relaxed and with the full k-points, this state lies 50 meV per Cr below parallel spins. The list leaves out further states, from −36 up.", "The electrons with a U may settle in several states, and this is the lowest that a search found in this cell."]}}